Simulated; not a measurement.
{"formula": "SrZr(PO4)2", "space_group": "P-1", "property": "point defect", "of": {"defect": "Sr vacancy"}, "method": {"name": "r²SCAN supercell at one k-point, searched from several starting structures in PBEsol, corrected for its size, and set against HSE06's band edges", "program": "VASP 6.6.1, with our DFT code for the band edges and the permittivity, and pydefect 0.10.1 for the correction", "known_error": "This sort of defect wasn't checked systematically, but donors' levels deeper than 0.1 eV were 0.4 eV from measured ones on average, and anion vacancies' 0.6 eV, and localised holes were up to 0.8 eV too deep; formation energies were 0.5 eV off for Schottky and Frenkel pairs, nearly all in halides, and a like calculation of neutral oxygen vacancies was 0.8 eV off."}, "notes": ["Charges from +4 to −2 were calculated, in a supercell of 96 atoms whose images lie 10.8 Å apart. There, at one mean-value k-point, away from Γ, VASP relaxed 66 defect structures with PBEsol, and then, with r²SCAN, the best at each charge that the defect held. A relaxation stops, often at its first step in the second functional, once it is predicted to gain under 4 meV more in the first or 8 meV in the second, and that gain is counted. One that runs out of steps may have up to 50 meV left. The size correction (after Kumagai and Oba) uses a static permittivity of 8.6 to 11.8 by axis.", "The remaining notes are on the crystal's structure and ground state.", "The gap in r²SCAN is typically 20 to 30% too narrow, by our tests."], "caution": "Some of these results are doubtful; see the notes after them.", "structure": {"cell": {"a": 5.143, "b": 7.753, "c": 7.911, "alpha": 92.6, "beta": 95.97, "gamma": 90.35}, "sites": [["Sr", "2i", 0.1988, 0.0241, 0.2705], ["Zr", "2i", 0.1614, 0.5268, 0.2224], ["P", "2i", 0.2847, 0.2492, 0.872], ["P", "2i", 0.2995, 0.7098, 0.6251], ["O", "2i", 0.0617, 0.6858, 0.7281], ["O", "2i", 0.0878, 0.2574, 0.7091], ["O", "2i", 0.192, 0.4175, 0.9663], ["O", "2i", 0.2387, 0.0872, 0.961], ["O", "2i", 0.2697, 0.5803, 0.4732], ["O", "2i", 0.3105, 0.8971, 0.5778], ["O", "2i", 0.4301, 0.7266, 0.1679], ["O", "2i", 0.4518, 0.3335, 0.2594]], "relaxed_in": "r²SCAN", "starting_structure": "a calculated one from the Materials Project"}, "values": {"host_band_gap_eV": 6.1, "stable_charges": null, "transition_levels": [{"charges": "+2/+1", "above_valence_band_eV": null, "below_conduction_band_eV": null}, {"charges": "+1/0", "above_valence_band_eV": null, "below_conduction_band_eV": null}, {"charges": "0/-1", "above_valence_band_eV": null, "below_conduction_band_eV": null}, {"charges": "-1/-2", "above_valence_band_eV": 2.19, "below_conduction_band_eV": 3.91, "kind": "hole localised at the defect"}], "formation_energy_with_fermi_level_at_valence_band_top_eV": {"+4": 4.62, "+2": 4.32, "+1": null, "0": 5.09, "-1": 5.59, "-2": 7.78}, "formation_energy_with_fermi_level_in_mid_gap_eV": 1.68, "growth_for_these_energies": {"favours_the_defect": "most", "chemical_potentials_from_elements_at_0_K_eV": {"Sr": -6.75}, "in_equilibrium_with": ["O₂ gas at 1000 K and 1 bar", "solid Sr₃(PO₄)₂ from the Materials Project", "solid Sr₂P₂O₇ from the Materials Project"]}, "opposite_growth": {"chemical_potentials_from_elements_at_0_K_eV": {"Sr": -4.21}, "in_equilibrium_with": ["elemental P", "solid Sr₃(PO₄)₂ from the Materials Project", "solid SrZr₄(PO₄)₆ from the Materials Project", "solid ZrO₂ from the Materials Project"], "adds_to_formation_energy_eV": 2.53}, "unpaired_electrons": {"+2": 0, "0": 0, "-1": 1, "-2": 0}, "capture_of_a_carrier": {"charge_before": -1, "captures": "electron", "zero_phonon_line_eV": 3.91, "relaxation_energy_eV": 1.46, "mean_phonon_energy_meV": 89, "huang_rhys_factor": 16.4, "classical_barrier_to_nonradiative_capture_eV": 1.02, "emission_peak_if_radiative_eV": 2.45, "emission_width_at_300_K_eV": 0.88}}, "ground_state": {"method": "r²SCAN", "program": "our DFT code", "energy_above_hull_meV_per_atom": 5, "magnetic_order": "none"}, "notes_on_the_results": {"notes": ["Aligned by the mean electrostatic potential, HSE06's valence-band top lies 0.82 eV below r²SCAN's, and its conduction-band bottom 0.43 eV above r²SCAN's, whose gap is 4.85 eV with the supercell's settings. Unless it is said below, a deep level stays put while those edges move, so its depth changes by that edge's shift.", "The level (+1/0) isn't settled: at a charge of +1, its electron might trap itself in so polar a crystal, and no distortion that would trap it was calculated. Whatever that state's energy, the charges +2 and 0 cross 0.39 eV above the valence-band top and 5.71 eV below the conduction-band bottom. The charge of 0 may not be stable at all, since the state at a charge of +1 may lie lower. The level (0/−1) isn't settled, since if the localised hole comes out too deep, it comes out too near the valence band. The crossing (0/−2) doesn't depend on that, and lies 1.34 eV above the valence-band top. At the level (−1/−2) the hole is localised on a single O (one with 1 P and 1 Sr neighbours). Its energy is taken from the orbital that it empties, in the distorted cell with that orbital filled, since r²SCAN would spread it out, and moves with the valence-band top from r²SCAN to HSE06.", "At a charge of −2, its 9 nearest O (at first 2.55 to 3.05 Å away) move by up to 0.3 Å outwards. At a charge of 0, one O atom nearby moves 1.4 Å, and then has 1 O at 1.51 Å and 1 P at 1.64 Å, while one other O atom moves 1.0 Å towards the site. At a charge of +2, one O atom nearby moves 2.5 Å, into the empty site, and then has 2 O at 1.49 Å, while one other O atom moves 1.5 Å away from the site. At a charge of −1 the defect has the localised hole. 80% of its orbital is on one O, with 15% in all on two more O nearby. The first O's bond to P, of 1.48 Å, lengthens by 0.10 Å, and its bond to Sr, of 2.48 Å, lengthens by 0.34 Å. The O moves 0.19 Å relative to those neighbours.", "At a charge of +4 it or the atoms near it can rearrange, but the best such structure that was found misses being stable by 0.30 eV where it comes nearest: one O atom nearby moves 2.1 Å towards the site, and then has 2 O at 1.44 to 1.47 Å, while 2 other O atoms move 1.1 to 1.5 Å.", "These energies put the crystal 5 meV per atom above its competing phases of other formulas, which is within the functional's error, so it is taken as level with them, which narrows the chemical potentials' range or fixes them.", "At a charge of −1 the defect can capture an electron from the conduction-band bottom, which frees 3.91 eV. The atoms then move, by 3.3 amu^½ Å in mass-weighted distance, and give 1.46 eV to phonons, so the emission peaks at 2.45 eV. Of that relaxation, 0.39 eV is the correction for the cell's size, mostly for the ions' polarisation beyond it. The motion and its forces are only those within the cell. By the forces that set off that motion, the phonons' mean energy is 89 meV, and so the Huang–Rhys factor is 16. That makes the band 0.85 eV wide at half its height in the cold, and 0.88 eV at 300 K. The two states' parabolas cross 1.0 eV up, which is the classical barrier to capture without light. Any error in HSE06's gap passes into these energies. Stiff modes rule the phonons' mean energy, so the Huang–Rhys factor is a lower bound. The electron is taken from its band's edge, though by this method it first traps itself in this crystal, by 0.94 eV, which would lower the zero-phonon line by as much. In our tests in GaN, this method's emission peaks were 0.15 to 0.9 eV too low.", "At a charge of +4, +3, +2 and 0 at least one starting structure didn't settle, or rearranged the whole cell, and is left out. At a charge of 0 or above, the vacancy's holes can bond the anions around it in many ways. So further starting structures brought those anions together, or moved one towards the empty site. The most promising new structures, if any, were also relaxed in r²SCAN, and count where it finds them clearly lower. A still lower one isn't ruled out.", "These further numbers aren't settled. A state at a charge of +1 isn't counted, since this method can't put a further, loosely held hole on the same footing as the trapped first one. If it is counted, then by r²SCAN's own states, at +4, +3, +2, +1, 0, −1 and −2, without the trapped one, (+2/+1) lies 0.21 eV above the valence-band top, and (+1/0) lies 0.56 eV above the valence-band top.", "There is only a bound on the energy at a charge of +1, so the levels on either side aren't settled. By this method a hole also traps itself in the perfect crystal, by 1.15 eV, so no more than the rest of its depth binds it to the defect.", "These numbers aren't settled, and are only for information. The charges that came out stable are +2, 0, −1 and −2. With the Fermi level at the valence-band top, the formation energy came out at 10.16 eV or less at a charge of +1. A bound isn't a run's energy, but that of the next charge with a weakly bound carrier added. Counted from the valence-band top, the runs put the level (+2/0) at 0.39 eV and the level (0/−1) at 0.50 eV.", "O₂ is taken as no richer than at 1000 K and 1 bar, and all else is at 0 K. With the Fermi level less than 2.21 eV below the conduction-band bottom its energy is below zero, so it would form until it had pushed the Fermi level back.", "The charge −1 may not be stable, since its hole moves with a band edge that may lie far beyond HSE06's. Only the nearest neighbours are listed, so longer bonds may be left out. HSE06 often makes so wide a gap too narrow, by a few tenths of an eV or, in the widest, by over 2 eV, so levels may lie further from one edge or both than is given, and one just inside the true gap may be missed. The edges' error also passes into the formation energies of charged states, and of those with a shallow or localised carrier."]}, "run_times": {"this_property": ["Our DFT code, r²SCAN single point (24 atoms, 36 k-points): 18 s on 4 vCPUs (Intel Xeon).", "Our DFT code, HSE06 single point with band energies (24 atoms, 16 k-points, bands at 2 k-points): 95 s on 16 vCPUs (AMD EPYC).", "Our DFT code, r²SCAN single point with band energies (24 atoms, 64 k-points, bands at 4 k-points): 11 s on 16 vCPUs (AMD EPYC).", "Our DFT code, r²SCAN DFPT Γ-point phonons, permittivity and Born charges with their ground state (24 atoms, 36 k-points, further k-points of its own for the field's response): 63 s on 16 vCPUs (AMD EPYC).", "pydefect, finite-size charge corrections, 52 runs: 2 to 5 s each on 4 vCPUs, summing to 2.2 min.", "Its runs, timed or not, include those on the perfect crystal, and any on an element, but not those behind its hull of competing phases."]}}